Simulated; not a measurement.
{"formula": "Zr4MnZn3", "space_group": "P4/mmm", "property": "electron–phonon coupling and superconductivity", "method": {"name": "An attempt at harmonic phonons and their coupling to the electrons by linear response in r²SCAN, without spin–orbit coupling, and then at the isotropic Eliashberg equations, with an assumed μ* of 0.13, the conventional value (arXiv:cond-mat/9604124), which we take at the phonons' root mean square energy", "program": "dft", "known_error": "In our tests on 39 superconductors it gave 0.3 to 5.5 times the measured transition temperature, and typically 1.3 times, on 20 its λ was typically 1.5 times the value inferred from experiment, and a few metals that hardly superconduct, or don't, got transitions of up to 12 K."}, "notes": ["The DFT code relaxed the crystal again in r²SCAN, where its volume is 3.7% smaller and its atoms move by up to 0.16 Å. Linear response gave its harmonic phonons and their coupling to the electrons, on a mesh that stands for a supercell 13 Å wide. The electrons' smearing of 0.4 eV, with which the phonons were calculated, can hide a weak charge-density wave. For the sums over the Fermi surface, the phonons and their coupling were interpolated onto a much denser mesh.", "With an eighth of the points on the mesh for the Fermi surface, λ comes out within 1%. The full mesh's density of states is within 3% of the converged one. The phonons' own mesh wasn't refined. At q = (0, 0, 0.5), q = (0.5, 0, 0.5) and q = (0.5, 0.5, 0.5) in the reciprocal axes of the cell that is given, where a distortion would double the primitive cell, the phonons are merely interpolated, so an instability there could be missed.", "The remaining notes are on the crystal's structure and ground state.", "r²SCAN can give a metal moments that are too large, or that the real one lacks, and can choose the wrong order."], "caution": "Some of these results are doubtful; see the notes after them.", "structure": {"cell": {"a": 3.313, "c": 13.476}, "sites": [["Zr", "2g", 0, 0, 0.1258], ["Zr", "2g", 0, 0, 0.3759], ["Mn", "1c", 0.5, 0.5, 0], ["Zn", "1d", 0.5, 0.5, 0.5], ["Zn", "2h", 0.5, 0.5, 0.2524]], "relaxed_in": "r²SCAN", "starting_structure": "a calculated one from the Alexandria database"}, "values": {"electron_phonon_coupling_lambda": null, "superconducting_temperature_K": null}, "ground_state": {"method": "r²SCAN", "program": "dft", "energy_above_hull_meV_per_atom": 39, "magnetic_order": "ferromagnetic", "kind_of_order_is_decided_in_this_method": false}, "notes_on_the_results": {"notes": ["No value is given. The ground state has moments, which a run in PBEsol didn't keep, and this calculation is of the crystal without them.", "The run's numbers follow all the same. They may be far off.", "Coupling: λ = 0.27, with 0.44 states per eV per atom at r²SCAN's Fermi level. The density of states is averaged over much less than 0.1 eV, and a mean over that range differs from it. The phonons that couple have a logarithmic mean of 15.7 meV and a root mean square of 18.9 meV, so λ⟨ω²⟩ = 96 meV². That product goes inversely as the mass of the atoms that move, so it weighs light atoms most, and compares the strength of scattering only between crystals of like masses. The highest phonon is 31.1 meV.", "Phonons under 16.9 meV give half of λ. By wavevector, the 40% of the zone that couples most strongly gives half. The three lowest of the 24 branches give 19%. By the atoms that move, Zr gives 0.14, Mn gives 0.04 and Zn gives 0.10.", "Transition: the isotropic Eliashberg equations give none down to 0.1 K with an assumed repulsion of μ* = 0.13, or even 0.10.", "The coupling makes the electrons 1 + λ = 1.27 times as heavy, and with that their heat capacity over the temperature is γ = 10.45 mJ/(mol K²) per formula unit. The bands alone give a plasma energy of E = 2.8 eV and a Fermi speed of v = 0.35 × 10⁶ m/s, in the mean over directions. With no isotropic transition, no gap, penetration depth or coherence length is given.", "The remaining notes are on the crystal's structure and ground state.", "The magnetic order is undecided, since the lowest states are too close to rank with confidence."]}, "run_times": {"this_property": ["r²SCAN single point, 2 runs (8 atoms): 9 s (64 k-points) and 27 s (676 k-points) on 4 vCPUs (Intel Xeon).", "r²SCAN relaxation (8 atoms, 256 k-points, 6 steps): 20 s on 4 vCPUs (Intel Xeon).", "r²SCAN DFPT electron–phonon coupling with its ground state, Boltzmann resistivity and Eliashberg equations (8 atoms, 432 k-points, 16-point q-mesh, 8,192-point fine k- and q-mesh): 13 min on 60 vCPUs (Intel Xeon).", "Together these used 13 vCPU-hours."]}}